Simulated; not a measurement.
{"formula": "Rb2PtH2", "space_group": "I4/mmm", "property": "band gap", "method": {"name": "HSE06, without phonons or spin–orbit coupling, but for the values that name the coupling", "program": "dft", "known_error": "In our tests on nine compounds of Pd, Pt or Ir without moments, none an oxide, fluoride or chloride, HSE06 missed the measured gap by 0.3 eV on average, either way."}, "notes": ["The change that spin–orbit coupling makes to the gap is from HSE06 made self-consistent with it.", "Coordinates of k are in the reciprocal axes of the conventional cell."], "caution": "The crystal's structure or ground state is in some doubt; see the notes after the results.", "values": {"band_gap_eV": 2.83, "gap_type": "indirect", "valence_top_at": "zone-boundary point k = (0, 0, 1)", "conduction_bottom_at": "zone-boundary point k = (0.5, 0.5, 0)", "least_direct_gap_eV": 2.92, "least_direct_gap_at": "zone-boundary point k = (0.5, 0.5, 0)", "band_gap_with_spin_orbit_eV": 2.57, "gap_type_with_spin_orbit": "direct, or nearly so", "least_direct_gap_with_spin_orbit_eV": 2.57}, "structure": {"cell": {"a": 5.728, "c": 7.858}, "sites": [["Rb", "4d", 0, 0.5, 0.25], ["Pt", "2a", 0, 0, 0], ["H", "4e", 0, 0, 0.211]], "relaxed_in": "r²SCAN+rVV10", "starting_structure": "a calculated one from the Alexandria database"}, "ground_state": {"method": "r²SCAN+rVV10", "program": "dft", "energy_above_hull_meV_per_atom": 10, "band_gap_eV": 2.18, "band_gap_with_spin_orbit_eV": 1.77, "magnetic_order": "none"}, "notes_on_the_results": {"notes": ["The remaining notes are on the crystal's structure and ground state.", "Learned potentials relaxed some other structures of this formula and put them higher, and DFT didn't calculate them, so one may still be lower."]}, "run_times": {"this_property": ["HSE06 single point with band energies, 2 runs (5 atoms): 5 s (3×3×3 k-mesh, bands at 3 k-points) and 8 s (75 k-points, bands at 6 k-points) on 16 vCPUs (AMD EPYC).", "HSE06+SOC single point with band energies (5 atoms, 3×3×3 k-mesh, bands at 3 k-points): 13 s on 16 vCPUs (AMD EPYC).", "Together these used 6.9 vCPU-minutes."]}}